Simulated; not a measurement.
{"formula": "Sr3Ni2Ge3", "space_group": "Cmcm", "property": "electric field gradients and quadrupole couplings", "method": {"name": "r²SCAN", "program": "our DFT code", "known_error": "In our tests on 74 crystals, 83 quadrupole couplings of various elements lay typically 10% from the measured ones, and within 25% four times in five, though small ones can be far off."}, "notes": ["The gradients are for atoms at rest. Vzz is the tensor's principal value of largest size. A coupling is the size of eQVzz/h, for the isotope's tabulated quadrupole moment Q (Stone, IAEA, INDC(NDS)-0833, 2021). A site's number counts its element's sites in the structure's order.", "The gradient at Ni is less sure than the known error says. In our repeats of gradients over 0.3 × 10²¹ V/m² that passed our other checks, our DFT code's and VASP's sizes differed by over a quarter at 17 of 48 sites of Ni and 12 of 44 of Ir, against 4% of all others."], "caution": "Some of these results are doubtful; see the notes after them.", "values": {"sites": {"Sr1": {"Vzz_1e21_V_per_m2": -3.34, "asymmetry": 0.71, "isotope": "87Sr", "quadrupole_coupling_size_MHz": 24.6, "highest_NQR_line_MHz": 3.94}, "Sr2": {"Vzz_1e21_V_per_m2": 3.75, "asymmetry": 0.43, "isotope": "87Sr", "quadrupole_coupling_size_MHz": 27.7, "highest_NQR_line_MHz": 4.54}, "Ni": {"Vzz_1e21_V_per_m2": -1.15, "asymmetry": 0.03, "isotope": "61Ni", "quadrupole_coupling_size_MHz": 4.51, "highest_NQR_line_MHz": 2.26}, "Ge1": {"Vzz_1e21_V_per_m2": 0.95, "asymmetry": 0.19, "Vzz_axis": "along a", "isotope": "73Ge", "quadrupole_coupling_size_MHz": 4.5, "highest_NQR_line_MHz": 0.748}, "Ge2": {"Vzz_1e21_V_per_m2": 8.52, "asymmetry": 0.15, "Vzz_axis": "at 79° to its shortest bond (to Ni)", "isotope": "73Ge", "quadrupole_coupling_size_MHz": 40.4, "highest_NQR_line_MHz": 6.72}}}, "structure": {"cell": {"a": 4.234, "b": 11.692, "c": 14.909}, "sites": [["Sr", "4c", 0, 0.1396, 0.25], ["Sr", "8f", 0, 0.4312, 0.1058], ["Ni", "8f", 0, 0.2724, 0.6017], ["Ge", "4c", 0, 0.8315, 0.25], ["Ge", "8f", 0, 0.1689, 0.0412]], "relaxed_in": "r²SCAN", "starting_structure": "a guess, made by putting other elements into a known structure and scaling its cell"}, "ground_state": {"method": "r²SCAN", "program": "our DFT code", "energy_above_hull_meV_per_atom": 113, "magnetic_order": "none"}, "notes_on_the_results": {"notes": ["By Löwdin's projections, Ge1's p orbital along the axis of Vzz holds 1.03 electrons, and the two across it 1.07 each on average; Ge2's p orbital along the axis of Vzz holds 0.93 electrons, and the two across it 1.04 each on average. These counts move charge from anions to cations, so they compare only between sites with like neighbours, and to about 0.03 electron. In our tests an imbalance of under 0.2 electron followed the gradient poorly.", "At Sr1, Sr2 and Ni, a coarser mesh of k-points may change the gradient by up to a quarter, or by 0.04 × 10²¹ V/m² where it is small."]}, "run_times": {"this_property": ["Our DFT code, r²SCAN single point with electric field gradients, 2 runs (16 atoms): 17 s (576 k-points) and 19 s (288 k-points) on 16 vCPUs.", "Our DFT code, r²SCAN single point (16 atoms, 288 k-points): 15 s on 16 vCPUs (AMD EPYC).", "Together these used 14 vCPU-minutes."]}}